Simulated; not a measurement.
{"formula": "Cr2GaC", "space_group": "P6_3/mmc", "property": "relaxed structure and ground state", "method": {"name": "r²SCAN+rVV10", "program": "dft", "in_general": "The crystal is relaxed with density functional theory in a plane-wave PAW code, using r²SCAN+rVV10, with spin. That is r²SCAN, a meta-GGA functional, with the nonlocal rVV10 term for dispersion forces. DFT starts from a learned potential's guess (PET-MAD or PET-OMat) where that lies near the starting structure, and from the starting structure too where the guess goes far. A few collinear magnetic orders are tried wherever a moment survives, and the relaxation keeps the starting symmetry unless such an order lowers it. All this is at 0 K, for perfectly ordered crystals, without zero-point energy, spin–orbit coupling or a Hubbard U.", "caveats": ["In our tests, without rVV10, r²SCAN made most magnetic metals' net moments too large, a few by over half. A weak moment can be several times too large, and even a large one may not be real.", "r²SCAN puts the magnetic metals Cr, Fe and Co too low in energy beside many of their compounds, so one that has been made can seem unstable, most of all where that element is among its competing phases. In our tests, the formation energies of CoSb, Co₂P, Zr₂Co, HfCo₂, FeGe, FeSi and Cr₃Si lay about 0.1 to 0.2 eV per atom above measured ones, but those of Pt's alloys with Cr or Fe (CrPt₃, FePt, FePt₃ and Fe₃Pt) lay about as far below."]}, "notes": ["r²SCAN puts the magnetic metals Cr, Fe and Co too low in energy beside many of their compounds, so one that has been made can seem unstable, most of all where that element is among its competing phases. In our tests, the formation energies of CoSb, Co₂P, Zr₂Co, HfCo₂, FeGe, FeSi and Cr₃Si lay about 0.1 to 0.2 eV per atom above measured ones, but those of Pt's alloys with Cr or Fe (CrPt₃, FePt, FePt₃ and Fe₃Pt) lay about as far below.", "In our tests, without rVV10, r²SCAN made most magnetic metals' net moments too large, a few by over half. A weak moment can be several times too large, and even a large one may not be real."], "values": {"volume_Å3_per_atom": 11.74, "density_g_per_cm3": 6.57, "formation_energy_eV_per_atom": -0.12, "cohesive_energy_eV_per_atom": 4.68, "band_gap_eV": 0.0, "magnetic_order": "antiferromagnetic", "net_spin_moment_μB_per_formula_unit": 0.0, "largest_atomic_spin_moment_μB": 1.81}, "structure": {"cell": {"a": 2.954, "c": 12.431}, "sites": [["Cr", "4f", "1/3", "2/3", 0.5836], ["Ga", "2c", "1/3", "2/3", 0.25], ["C", "2a", 0, 0, 0]], "relaxed_in": "r²SCAN+rVV10", "starting_structure": "a calculated one from the Materials Project", "before_relaxation": {"space_group": "P6_3/mmc", "cell": {"a": 2.843, "c": 12.421}, "sites": [["Cr", "4f", "1/3", "2/3", 0.5855], ["Ga", "2c", "1/3", "2/3", 0.25], ["C", "2a", 0, 0, 0]]}}, "notes_on_the_results": {"notes": ["Relaxed Cr₂GaC: space group P6_3/mmc, 8 atoms in the primitive cell, 11.74 Å³ per atom, 6.57 g/cm³", "Neighbours: Cr has 3 C at 2.00 Å, 3 Ga at 2.68 Å and 9 Cr (3 at 2.69 and 6 at 2.95 Å). Ga has 6 Cr at 2.68 Å and 6 Ga at 2.95 Å [anticuboctahedron]. C has 6 Cr at 2.00 Å [CCr₆ octahedron, angles 85 to 95°].", "Formation energy: −0.120 eV per atom, from antiferromagnetic bcc Cr (space group Im-3m), α-Ga (space group Cmce) and graphite (space group P6_3/mmc).", "Magnetism: antiferromagnetic, with no net moment. Spins are opposed in all of the Cr–Cr pairs at 2.69 Å and in none at 2.95 Å. The spins form (001) layers 2.1 to 4.1 Å apart, two up and two down. The moments within atomic spheres, whose radii are about 0.4 of each atom's shortest bond and so grow with it, are Cr ±1.81, Ga ±0.09 μB.", "This is the lowest state found from 15 collinear starts. On the structure relaxed from parallel spins, rougher runs with fewer k-points give the states these energies in meV per Cr, by the share of Cr–Cr pairs that are opposed: this order (all at 2.64 Å and none at 4.13 Å), −84; 2/3 at 2.64 Å and none at 4.13 Å (1.3 μB on Cr), −58; 1/3 at 2.64 Å and none at 4.13 Å (1.1 μB on Cr), −10.7; parallel (1.2 μB on Cr), 0. With each relaxed and with the full k-points, this state lies 97 meV per Cr below parallel spins. The list leaves out further states, from +28 up.", "Band gap (r²SCAN+rVV10): none, so it is a metal. The density of states at the Fermi level, averaged over about 0.1 eV, is 0.37 per eV per atom."]}, "run_times": {"this_calculation": ["r²SCAN+rVV10 single point, 10 runs (8 atoms): from 7 s (432 k-points, light settings) to 12 s (432 k-points, spin-polarised, light settings) on 4 vCPUs, summing to 1.7 min.", "r²SCAN+rVV10 single point, 11 runs (spin-polarised): from 7 s (16 atoms, 216 k-points, light settings) to 13 s (16 atoms, 504 k-points) on 16 vCPUs, summing to 1.8 min.", "r²SCAN+rVV10 relaxation, 7 runs (spin-polarised): from 8 s (8 atoms, 432 k-points, 7 steps) to 34 s (16 atoms, 180 k-points, 9 steps) on 16 vCPUs, summing to 2.1 min.", "r²SCAN+rVV10 single point (8 atoms, 432 k-points, spin-polarised, light settings): 3.2 min on 4 vCPUs (Intel Xeon).", "r²SCAN+rVV10 relaxation, with its SCF unconverged (8 atoms, 507 k-points, spin-polarised): 1.7 min on 16 vCPUs (Intel Xeon).", "r²SCAN+rVV10 relaxation (8 atoms, 507 k-points, spin-polarised, 2 steps): 76 s on 16 vCPUs (AMD EPYC).", "r²SCAN+rVV10 single point with band energies (8 atoms, 1,156 k-points, bands at 216 k-points, spin-polarised): 11 s on 16 vCPUs (AMD EPYC).", "Together these used 2.2 vCPU-hours."]}}